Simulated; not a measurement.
{"formula": "Ba2CaCr2F14", "space_group": "P2/c", "property": "band gap", "method": {"name": "HSE06, without phonons or spin–orbit coupling", "program": "dft", "known_error": "In our tests on 44 magnetic insulators of 3d metals, HSE06 missed the measured gap, mostly an edge of absorption, by 0.7 eV on average, and was usually too wide."}, "notes": ["The least direct gap is taken within one spin.", "Excitations within a partly filled d shell can absorb light far below this gap.", "Coordinates of k are in the reciprocal axes of the conventional cell.", "The remaining notes are on the crystal's structure and ground state.", "r²SCAN+U can choose the wrong magnetic order, or give one to a crystal that really has none."], "caution": "The crystal's structure or ground state is in some doubt; see the notes after the results.", "structure": {"cell": {"a": 5.642, "b": 5.12, "c": 20.514, "beta": 105.79}, "sites": [["Ba", "4g", 0.1865, 0.2366, 0.4282], ["Ca", "2e", 0, 0.7684, 0.25], ["Cr", "4g", 0.3557, 0.1959, 0.616], ["F", "4g", 0.0677, 0.3052, 0.555], ["F", "4g", 0.1661, 0.0484, 0.6685], ["F", "4g", 0.1049, 0.4667, 0.3234], ["F", "4g", 0.3842, 0.4866, 0.6606], ["F", "4g", 0.3061, 0.1042, 0.0629], ["F", "4g", 0.3644, 0.0518, 0.8315], ["F", "4g", 0.5307, 0.3171, 0.556]], "relaxed_in": "r²SCAN+U (U = 1 eV on Cr)", "starting_structure": "a calculated one from the Materials Project"}, "values": {"band_gap_eV": 2.94, "gap_type": "indirect", "valence_top_at": "zone-boundary point k = (0, 0.5, 0)", "conduction_bottom_at": "Γ", "least_direct_gap_eV": 2.98, "least_direct_gap_at": "Γ", "sizes_of_the_largest_moments_within_atomic_spheres_μB": {"Cr": 1.58}}, "ground_state": {"method": "r²SCAN+U", "program": "dft", "energy_above_hull_meV_per_atom": 83, "band_gap_eV": 1.15, "magnetic_order": "ferromagnetic", "kind_of_order_is_decided_in_this_method": false}, "notes_on_the_results": {"notes": ["Both edges belong to the majority spin.", "The remaining notes are on the crystal's structure and ground state.", "The crystal's relaxation moved far from the starting structure.", "The magnetic order is undecided, since the lowest states are too close to rank with confidence."]}, "run_times": {"this_property": ["HSE06 single point with band energies (38 atoms, 18 k-points, bands at 7 k-points, spin-polarised): 2.0 min on 32 vCPUs (Intel Xeon)."]}}